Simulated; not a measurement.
{"material": "amorphous Zr₀.₈Hf₀.₂O₂ on GaN", "family": "amorphous insulators on GaN and silicon carbide", "design": {"channel": "GaN", "host": "Zr", "guest": "Hf", "share": 0.2, "nitrogen": 0}, "what": "one cell of amorphous Zr₀.₈Hf₀.₂O₂", "formula": "Hf7Zr28O70", "method": "Quenched from the melt with the learned potential PET-MAD, which also gave the vibrations, and relaxed with its cell in r²SCAN (our DFT code). The gap with vibrations is from one snapshot, so its difference from the gap at rest is noisy. A gap is at Γ. It passes over one filled level for every 20 anions, and up to as many empty ones that are spread over fewer than ten atoms. The optical permittivity is from r²SCAN in VASP.", "check_against_measurements": {"summary": "Barriers for holes were compared with 18 photoemission values from three groups, mostly of simple oxides on GaN. A change of insulator within one group's values was 0.63 eV off, against 1.03 eV for predicting no change, but among the metal oxides alone it was hardly better than predicting no change. Barriers for electrons failed the same check (1.6 eV off, no better than no change), and oxynitrides, the interface's own dipole and the other properties are unchecked.", "properties": {"barrier for holes": {"bar": "missed, with an error in a change of 0.63 eV, where 0.5 was allowed and predicting no change gives 1.03", "least_change_taken_as_resolved": "0.65 eV"}}, "failed": {"barrier for electrons": "an error in a change of 1.63 eV, against a bar of 0.50 and 1.60 for predicting no change"}}, "caveats": ["The hybrid's gaps of these glasses can miss those of real films by about 2 eV either way. Silica's is 9.9 eV against a measured 8.9 (Afanas'ev and Stesmans, 2000), and MgO's barriers on GaN are 2.3 eV for holes and 0.1 for electrons, against a measured 1.2 and 2.8 (Supardan and colleagues, 2019)."], "caution": "Some of these results are doubtful; see the notes after them.", "quench_ps": 14.1, "partly_crystallised": false, "density_g_cm3": 6.13, "optical_permittivity_zz": 4.498, "gap_ev": {"r2scan": 4.286, "hse06": 5.384, "dielectric_dependent_pbe0": 5.886, "dielectric_dependent_pbe0_with_vibrations": 5.607}, "cations": {"Hf": {"anions_around": 6.714, "median_bond_angstrom": 2.104}, "Zr": {"anions_around": 6.75, "median_bond_angstrom": 2.145}}, "largest_force_left_ev_angstrom": 0.021, "structure_from_learned_potential": {"lattice_angstrom": [[11.03, 0.0, 0.0], [0.0, 11.03, 0.0], [0.0, 0.0, 11.03]], "sites_fractional": [["Zr", 0.1983, 0.9481, 0.492], ["O", 0.883, 0.8734, 0.9589], ["Zr", 0.4762, 0.6673, 0.0798], ["Zr", 0.836, 0.4638, 0.8259], ["Hf", 0.8049, 0.6888, 0.5429], ["O", 0.0827, 0.7403, 0.9664], ["O", 0.3734, 0.5447, 0.2368], ["Zr", 0.7249, 0.1485, 0.8348], ["Zr", 0.6907, 0.9324, 0.6538], ["O", 0.9404, 0.6079, 0.8527], ["Zr", 0.0214, 0.5726, 0.0321], ["O", 0.7241, 0.329, 0.9011], ["O", 0.6058, 0.1067, 0.6628], ["O", 0.955, 0.2986, 0.433], ["O", 0.8787, 0.3138, 0.7126], ["O", 0.438, 0.1595, 0.5078], ["O", 0.752, 0.1168, 0.0283], ["Zr", 0.7827, 0.589, 0.2552], ["O", 0.5401, 0.22, 0.8471], ["O", 0.723, 0.7299, 0.3655], ["O", 0.7952, 0.1019, 0.3659], ["Zr", 0.2643, 0.6564, 0.857], ["O", 0.1219, 0.9834, 0.988], ["Hf", 0.9924, 0.1514, 0.7273], ["Hf", 0.485, 0.8952, 0.9061], ["O", 0.6163, 0.9697, 0.4766], ["Zr", 0.231, 0.6559, 0.3015], ["O", 0.6151, 0.9239, 0.2314], ["O", 0.3634, 0.3075, 0.6919], ["O", 0.1453, 0.7393, 0.7416], ["O", 0.7771, 0.5372, 0.6591], ["O", 0.598, 0.6105, 0.2194], ["O", 0.5408, 0.4805, 0.4173], ["O", 0.6949, 0.3053, 0.5316], ["Hf", 0.1271, 0.6303, 0.5874], ["O", 0.4581, 0.6569, 0.8742], ["O", 0.538, 0.2371, 0.3186], ["Zr", 0.6067, 0.6623, 0.7535], ["Hf", 0.753, 0.9212, 0.3552], ["O", 0.0247, 0.4756, 0.5939], ["O", 0.3131, 0.355, 0.4543], ["O", 0.7728, 0.7714, 0.7336], ["Zr", 0.0577, 0.1575, 0.0346], ["Zr", 0.4373, 0.181, 0.0295], ["O", 0.6121, 0.7881, 0.0034], ["Zr", 0.6223, 0.1604, 0.462], ["O", 0.5269, 0.4857, 0.7165], ["O", 0.0474, 0.0399, 0.1883], ["Zr", 0.8457, 0.3981, 0.545], ["O", 0.9025, 0.658, 0.1444], ["O", 0.3718, 0.3161, 0.1862], ["O", 0.9013, 0.4307, 0.0068], ["O", 0.1525, 0.1716, 0.8413], ["Zr", 0.2172, 0.3474, 0.796], ["Zr", 0.4276, 0.1389, 0.6931], ["O", 0.1684, 0.2887, 0.0571], ["O", 0.5393, 0.8417, 0.7329], ["O", 0.969, 0.7143, 0.6147], ["O", 0.3926, 0.8376, 0.0695], ["O", 0.8165, 0.873, 0.5229], ["Zr", 0.7251, 0.9345, 0.0516], ["O", 0.1215, 0.2664, 0.6396], ["O", 0.2578, 0.5231, 0.6963], ["O", 0.826, 0.0666, 0.6975], ["Zr", 0.0214, 0.8689, 0.1065], ["Zr", 0.9622, 0.7853, 0.804], ["O", 0.615, 0.6903, 0.5647], ["O", 0.1333, 0.5251, 0.1725], ["O", 0.1318, 0.7799, 0.2184], ["O", 0.9265, 0.1751, 0.8958], ["O", 0.3163, 0.8363, 0.8519], ["Zr", 0.3417, 0.1959, 0.3421], ["O", 0.183, 0.7696, 0.4691], ["Zr", 0.2067, 0.9756, 0.8244], ["Hf", 0.9797, 0.1417, 0.3283], ["O", 0.8482, 0.5472, 0.4222], ["Zr", 0.7839, 0.2953, 0.0822], ["O", 0.3594, 0.342, 0.9276], ["Zr", 0.4326, 0.9377, 0.2115], ["O", 0.8494, 0.9024, 0.1943], ["O", 0.9322, 0.2341, 0.1652], ["O", 0.1538, 0.5388, 0.4206], ["Zr", 0.5248, 0.6646, 0.4001], ["O", 0.1561, 0.2225, 0.3488], ["O", 0.3786, 0.6249, 0.5069], ["Zr", 0.5466, 0.4059, 0.8882], ["O", 0.3185, 0.0024, 0.37], ["O", 0.2984, 0.6262, 0.035], ["O", 0.4052, 0.7689, 0.2996], ["O", 0.7294, 0.414, 0.2165], ["O", 0.2801, 0.0164, 0.6465], ["O", 0.3784, 0.0595, 0.868], ["O", 0.161, 0.4886, 0.9125], ["Hf", 0.1267, 0.3601, 0.478], ["O", 0.5304, 0.0215, 0.0449], ["O", 0.0416, 0.9668, 0.7408], ["Zr", 0.5316, 0.4098, 0.2311], ["O", 0.6646, 0.9783, 0.8599], ["O", 0.5819, 0.283, 0.0805], ["O", 0.3497, 0.0971, 0.1699], ["Zr", 0.2763, 0.4418, 0.0866], ["O", 0.0442, 0.0266, 0.4576], ["O", 0.681, 0.5493, 0.8847], ["Zr", 0.4167, 0.4597, 0.5663], ["O", 0.4919, 0.484, 0.0496]]}, "structure_after_r2scan": {"lattice_angstrom": [[11.117, -0.115, 0.16], [-0.115, 11.179, -0.03], [0.16, -0.03, 10.735]], "sites_fractional": [["Zr", 0.1894, 0.9461, 0.5036], ["O", 0.8838, 0.8723, 0.9523], ["Zr", 0.4727, 0.6724, 0.0882], ["Zr", 0.8362, 0.4643, 0.8229], ["Hf", 0.8069, 0.6895, 0.5414], ["O", 0.0848, 0.7395, 0.9657], ["O", 0.3695, 0.5387, 0.2451], ["Zr", 0.7333, 0.1573, 0.8254], ["Zr", 0.6938, 0.933, 0.6545], ["O", 0.9472, 0.6037, 0.8501], ["Zr", 0.0236, 0.5711, 0.0331], ["O", 0.7283, 0.3307, 0.9048], ["O", 0.6135, 0.1101, 0.6577], ["O", 0.9569, 0.3046, 0.4271], ["O", 0.8627, 0.3114, 0.7073], ["O", 0.4409, 0.1565, 0.5078], ["O", 0.7545, 0.1216, 0.0274], ["Zr", 0.7792, 0.5899, 0.25], ["O", 0.5455, 0.2213, 0.8448], ["O", 0.724, 0.7297, 0.362], ["O", 0.7986, 0.0975, 0.3667], ["Zr", 0.2649, 0.6613, 0.8637], ["O", 0.1159, 0.981, 0.9882], ["Hf", 0.0024, 0.1343, 0.7056], ["Hf", 0.4856, 0.901, 0.9076], ["O", 0.6154, 0.9656, 0.478], ["Zr", 0.2293, 0.6592, 0.2937], ["O", 0.6142, 0.9258, 0.2299], ["O", 0.3593, 0.3007, 0.6968], ["O", 0.152, 0.736, 0.74], ["O", 0.7776, 0.5379, 0.6582], ["O", 0.5953, 0.6088, 0.2196], ["O", 0.5349, 0.4822, 0.4225], ["O", 0.6933, 0.3072, 0.5143], ["Hf", 0.1285, 0.6278, 0.5873], ["O", 0.4533, 0.657, 0.8783], ["O", 0.5345, 0.236, 0.3139], ["Zr", 0.6078, 0.6634, 0.7605], ["Hf", 0.7496, 0.9175, 0.3532], ["O", 0.0189, 0.4781, 0.5913], ["O", 0.3125, 0.3509, 0.4589], ["O", 0.7748, 0.7697, 0.7343], ["Zr", 0.0521, 0.1532, 0.0268], ["Zr", 0.4392, 0.182, 0.0315], ["O", 0.6104, 0.792, 0.9989], ["Zr", 0.6242, 0.1584, 0.4548], ["O", 0.5258, 0.4854, 0.7211], ["O", 0.0414, 0.0376, 0.1942], ["Zr", 0.8426, 0.3995, 0.5387], ["O", 0.9044, 0.6641, 0.1414], ["O", 0.3653, 0.3137, 0.186], ["O", 0.902, 0.4318, 0.0102], ["O", 0.1567, 0.1555, 0.8299], ["Zr", 0.2149, 0.3376, 0.8116], ["Zr", 0.4333, 0.1405, 0.6951], ["O", 0.1628, 0.2915, 0.0244], ["O", 0.5441, 0.8401, 0.735], ["O", 0.972, 0.7148, 0.6099], ["O", 0.394, 0.8431, 0.0712], ["O", 0.8196, 0.8722, 0.5195], ["Zr", 0.7247, 0.9393, 0.0453], ["O", 0.116, 0.2753, 0.6444], ["O", 0.2524, 0.5131, 0.6949], ["O", 0.8321, 0.0646, 0.6878], ["Zr", 0.0157, 0.8646, 0.1076], ["Zr", 0.9633, 0.7804, 0.8014], ["O", 0.6187, 0.6879, 0.5681], ["O", 0.129, 0.5184, 0.1757], ["O", 0.1222, 0.7783, 0.2198], ["O", 0.9333, 0.1691, 0.8823], ["O", 0.3201, 0.8378, 0.853], ["Zr", 0.339, 0.1946, 0.3465], ["O", 0.184, 0.7692, 0.4659], ["Zr", 0.21, 0.9713, 0.825], ["Hf", 0.9814, 0.1441, 0.3329], ["O", 0.8478, 0.5499, 0.4159], ["Zr", 0.7847, 0.2967, 0.0875], ["O", 0.365, 0.3405, 0.931], ["Zr", 0.433, 0.9411, 0.2163], ["O", 0.8446, 0.9018, 0.1883], ["O", 0.935, 0.2339, 0.164], ["O", 0.1637, 0.5381, 0.4196], ["Zr", 0.5217, 0.6625, 0.407], ["O", 0.1566, 0.2253, 0.3448], ["O", 0.3804, 0.6288, 0.5206], ["Zr", 0.5506, 0.4048, 0.8937], ["O", 0.3089, 0.0008, 0.3763], ["O", 0.2939, 0.6359, 0.0541], ["O", 0.4086, 0.7635, 0.2917], ["O", 0.7235, 0.4148, 0.2201], ["O", 0.2877, 0.012, 0.6458], ["O", 0.3802, 0.0594, 0.8718], ["O", 0.1706, 0.4949, 0.9198], ["Hf", 0.1267, 0.3635, 0.4777], ["O", 0.5327, 0.0262, 0.0486], ["O", 0.0513, 0.9548, 0.7299], ["Zr", 0.5249, 0.4119, 0.2337], ["O", 0.6686, 0.9853, 0.8556], ["O", 0.579, 0.2916, 0.0777], ["O", 0.347, 0.0949, 0.1717], ["Zr", 0.2767, 0.4428, 0.0893], ["O", 0.0462, 0.0546, 0.4916], ["O", 0.6817, 0.5485, 0.8897], ["Zr", 0.408, 0.4597, 0.5774], ["O", 0.4834, 0.4892, 0.0515]]}, "notes_on_the_results": {"known_limit": "Against 12 measured cases on GaN and SiC, ten of this method's conduction edges were within about 0.8 eV, as often high as low. MgO's was about 3 eV too low, and that of an oxide of Al and Ti 1.5 eV too high. So a change in the barrier for electrons between insulators was no better than predicting none. "}, "run_times": ["r²SCAN and HSE06 on the channel's crystal in our DFT code (4 atoms): 11 s on 16 vCPUs (Intel Xeon).", "melt, quench and vibrations of the glass with PET-MAD, 6 runs (105 atoms): 776 to 2,480 s each on 4 vCPUs (AMD EPYC, Intel Xeon).", "r²SCAN relaxation of the glass in our DFT code, 6 runs (105 atoms): 126 to 591 s each on 16 vCPUs (AMD EPYC, Intel Xeon).", "levels of the glass in our DFT code, once with HSE06 and twice with dielectric-dependent PBE0, 6 runs (105 atoms): 230 to 538 s each on 16 vCPUs (AMD EPYC, Intel Xeon).", "melt and quench of the insulator on the channel with PET-MAD, 10 runs (282 atoms): 993 to 2,951 s each on 16 vCPUs (AMD EPYC).", "r²SCAN relaxation of the stack in our DFT code, 10 runs (372 atoms): 330 to 698 s each on 16 vCPUs (AMD EPYC, Intel Xeon)."]}